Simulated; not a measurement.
{"formula": "CaZn4", "space_group": "I4/mmm", "property": "optical response and colour of a metal", "method": {"name": "r²SCAN", "program": "dft", "known_error": "In our tests on 21 metals, its reflectance near 633 nm missed the measured one by 4 percentage points in the median, but by 19 to 28 in copper, TiN and AuAl₂, and in an earlier test by 38 in VN."}, "notes": ["The spectrum is that of independent particles, without local fields or spin–orbit coupling. The free electrons' damping isn't calculated, but taken as 0.1 eV. The transitions between bands are smeared by 0.1 eV, and their lifetimes, which would smooth peaks and dips, are left out.", "A reflectance is a flat surface's at normal incidence, and the colour is that of its mirror reflection in daylight. They and ε are means over polarisations. The film is free-standing and has that mean ε, and the sunlight is AM1.5G. The sphere is far smaller than the wavelength, and a value for a range is a mean over photon energy.", "The lowest plasmon is taken as the first energy at which ε₁ rises through zero with an ε₂ under 2, or under 5 if that zero is sharp. The strongest peak of energy loss can lie far higher. Over 8 eV ε₁ often grazes zero, so the plasmon can be many eV wide, and another zero could have counted. Its energy hasn't been tested against measurement."], "structure": {"cell": {"a": 4.138, "c": 10.801}, "sites": [["Ca", "2a", 0, 0, 0], ["Zn", "4d", 0, 0.5, 0.25], ["Zn", "4e", 0, 0, 0.3851]], "relaxed_in": "r²SCAN", "starting_structure": "a calculated one from the Alexandria database"}, "values": {"unscreened_plasma_energy_of_free_electrons_eV": 7.38, "least_unscreened_plasma_energy_over_polarisations_eV": 7.02, "polarisation_of_plasmon_and_onset": "none, as they are those of the mean ε", "lowest_plasmon_eV": 11.19, "interband_onset_eV": null, "reflectance_percent": {"450 nm": 68, "550 nm": 80, "633 nm": 78, "650 nm": 78}, "permittivity_at_633_nm": {"ε1": -17, "ε2": 12}, "interband_ε2": {"0.5 eV": 45, "0.75 eV": 42, "1 eV": 20, "1.25 eV": 17, "1.5 eV": 19, "2 eV": 11, "3 eV": 4.7, "5 eV": 4.5}, "plasmonic_quality_−ε1/ε2_at_633_nm": 1.4, "colour_CIELAB": {"L*": 91, "a*": -3, "b*": 9, "C*": 10}, "sunlight_absorbed_by_an_opaque_piece_percent": 22, "daylight_through_a_10_nm_film_percent": 35, "width_of_hyperbolic_range_eV": 0.0, "absorption_of_a_small_sphere_in_water_um2_per_um3": {"400 to 700 nm": 27, "700 to 1350 nm": 2.9}, "mean_interband_ε2_from_800_to_2500_nm": 27}, "ground_state": {"method": "r²SCAN", "program": "dft", "energy_above_hull_meV_per_atom": 24, "magnetic_order": "none"}, "notes_on_the_results": {"notes": ["The free electrons' plasma energy is 7.38 eV (7.5 across c and 7.0 along c). With the transitions between bands, the lowest plasmon lies at 11.19 eV, where the mean ε₁ rises through zero and ε₂, with the free electrons' part, is 0.62.", "Up to 8 eV, the mean ε₂ of the transitions between bands has a local peak of 8.0 at 3.6 eV. It is already over 1 at 0.3 eV, the lowest energy that is looked at, so no onset is given. A clear window, in which it stays under 1 just above the plasmon, is looked for only where the plasmon lies under 5 eV.", "At 633 nm, by axis, ε is −19 + 10i across c and −14 + 16i along c. Depending on the polarisation, it reflects 82% across c and 71% along c, a contrast of 11 points.", "Between 0.5 and 5 eV, a small sphere of it in water absorbs with its most prominent peak at 2.92 eV, where its cross-section for each volume is 60 μm² per μm³ and ε is −2.7 + 3.8i for the polarisation that absorbs most. By 5 eV that cross-section has risen further, to 118. The sphere's plasmon needs ε₁ near −3.5 and a small ε₂."]}, "run_times": {"this_property": ["r²SCAN single point with independent-particle optics (5 atoms, 800 k-points, 400-point k-mesh for the optics, 64 bands, k·p interpolation between the k-points): 28 s on 4 vCPUs (AMD EPYC)."]}}